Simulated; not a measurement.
{"formula": "TaO2(OH)", "space_group": "P1", "property": "effective masses", "method": {"name": "r²SCAN without spin–orbit coupling or phonons, as the bare bands' conductivity masses, averaged over each edge's carriers at 300 K", "program": "The DFT code and BoltzTraP2 26.3.1", "known_error": "We have no test on bands as narrow as its holes', whose masses depend strongly on the functional, and whose real carriers often hop as small polarons, while in our tests the electrons' masses of 12 semiconductors were 8% off HSE06's."}, "notes": ["A carrier's mass is the harmonic mean over directions.", "The distance to the next band is the least at one k-point, among the states within 0.1 eV of the edge.", "Spin–orbit coupling on its heavy atoms can change the masses markedly.", "Coordinates of k are in the reciprocal axes of the conventional cell.", "The remaining notes are on the crystal's structure and ground state.", "In a wide-gap oxide of Ti, V, Nb, Ta, Mo or W, the gap in r²SCAN is typically 0 to 15% below the measured edge of absorption, by our tests."], "caution": "The crystal's structure or ground state is in some doubt; see the notes after the results.", "structure": {"cell": {"a": 6.598, "b": 6.62, "c": 6.621, "alpha": 109.03, "beta": 109.68, "gamma": 109.68}, "sites": [["Ta", "1a", 0, 0, 0], ["Ta", "1a", 0.0007, 0.4988, 0.4967], ["Ta", "1a", 0.5045, 0.015, 0.5019], ["Ta", "1a", 0.5345, 0.5463, 0.044], ["O", "1a", 0.0496, 0.3099, 0.2592], ["O", "1a", 0.195, 0.3994, 0.746], ["O", "1a", 0.2164, 0.994, 0.3026], ["O", "1a", 0.3466, 0.2198, 0.0443], ["O", "1a", 0.3456, 0.818, 0.6487], ["O", "1a", 0.4521, 0.7212, 0.2564], ["O", "1a", 0.6231, 0.3483, 0.7992], ["O", "1a", 0.6925, 0.8077, 0.992], ["O", "1a", 0.7049, 0.2229, 0.4154], ["O", "1a", 0.8237, 0.601, 0.302], ["O", "1a", 0.837, 0.0552, 0.7462], ["O", "1a", 0.9853, 0.7069, 0.7954], ["H", "1a", 0.0611, 0.2616, 0.7359], ["H", "1a", 0.4712, 0.2037, 0.1609], ["H", "1a", 0.4758, 0.8358, 0.7938], ["H", "1a", 0.7704, 0.4742, 0.8144]], "relaxed_in": "r²SCAN", "starting_structure": "a calculated one from the Alexandria database"}, "values": {"electron_mass_mₑ": 0.87, "electron_masses_by_direction_mₑ": {"along [011]": 0.49, "along [110]": 0.76, "along [101]": 13}, "electron_density_of_states_mass_mₑ": 1.6, "effective_density_of_conduction_states_at_300_K_per_cm3": 5.1e+19, "conduction_bottom_at": "Γ", "distance_to_the_next_conduction_band_eV": 0.1, "hole_mass_mₑ": 3.1, "hole_masses_by_direction_mₑ": {"at 14° from [1−11]": 2.0, "at 19° from [011]": 2.7, "at 5° from [110]": 8.2}, "hole_density_of_states_mass_mₑ": 3.4, "effective_density_of_valence_states_at_300_K_per_cm3": 1.6e+20, "valence_top_at": "zone-boundary point k = (−0.5, 0.5, 0.5)", "distance_to_the_next_valence_band_eV": 0.46}, "ground_state": {"method": "r²SCAN", "program": "dft", "energy_above_hull_meV_per_atom": 20, "magnetic_order": "none"}, "notes_on_the_results": {"notes": ["The remaining notes are on the crystal's structure and ground state.", "Learned potentials relaxed some other structures of this formula and put them higher, and DFT didn't calculate them, so one may still be lower."]}, "run_times": {"this_property": ["r²SCAN single point with band energies, 5 runs (20 atoms, 48 k-points): from 16 s (bands at 294 k-points) to 47 s (bands at 148 k-points) on 16 vCPUs, summing to 2.2 min.", "BoltzTraP2, band interpolation and Boltzmann transport (20 atoms, 5 bands, 676 irreducible k-points): 13 s on 4 vCPUs (AMD EPYC).", "Together these used 36 vCPU-minutes."]}}